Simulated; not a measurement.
{"formula": "CePd3Ga8", "space_group": "R-3m", "property": "a calculation that gave no result", "of": {"calculation": "magnetocrystalline anisotropy", "settings": {"functional": "r2SCAN", "self-consistent": false}}, "method": {"name": "magnetocrystalline anisotropy, for the crystal as relaxed in r²SCAN", "program": "dft"}, "notes": ["The remaining notes are on the crystal's structure and ground state.", "r²SCAN leaves the 4f electron of trivalent Ce at the Fermi level, which can make an insulator a metal. A partly filled 4f shell has several states in r²SCAN, and a calculation can end in one that is up to 0.1 eV per atom above the lowest.", "r²SCAN can give a metal moments that are too large, or that the real one lacks, and can choose the wrong order."], "caution": "The crystal's structure or ground state is in some doubt; see the notes after the results.", "structure": {"cell": {"a": 11.986, "c": 14.635}, "sites": [["Ce", "9d", 0.5, 0, 0.5], ["Pd", "3b", 0, 0, 0.5], ["Pd", "6c", 0, 0, 0.1612], ["Pd", "18f", 0.3377, 0, 0], ["Ga", "18g", 0.2384, 0, 0.5], ["Ga", "18h", 0.0828, 0.9172, 0.6499], ["Ga", "18h", 0.1016, 0.8984, 0.0588], ["Ga", "18h", 0.1151, 0.8849, 0.2413]], "relaxed_in": "r²SCAN", "starting_structure": "a measured one from the Crystallography Open Database"}, "ground_state": {"method": "r²SCAN", "program": "dft", "energy_above_hull_meV_per_atom": 8, "magnetic_order": "ferromagnetic", "kind_of_order_is_decided_in_this_method": false}, "notes_on_the_results": {"notes": ["The anisotropy is not settled, since the spins' response to spin–orbit coupling could not be solved.", "The remaining notes are on the crystal's structure and ground state.", "The magnetic order is undecided, since the lowest states are too close to rank with confidence."]}, "run_times": {"this_calculation": ["r²SCAN single point with force-theorem magnetic anisotropy, stopped by an error (36 atoms, 80 k-points, spin-polarised): 6.3 min on 16 vCPUs (Intel Xeon)."]}}